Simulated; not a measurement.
{"formula": "Rb2VBr4", "space_group": "I4/mmm", "property": "relaxed structure and formation energy", "method": {"name": "r²SCAN+U+rVV10 (U = 1 eV on V)", "program": "dft", "known_error": "On oxides and halides with a U in our tests, it missed measured formation enthalpies by 0.03 eV per atom and volumes by 2% on average. Its competing phases and elements may have used any of our builds. Put on one zero, their energies agreed within 0.13 meV per atom in nine of ten, but about one magnetic run in fifty ended in another state."}, "notes": ["A learned potential took the relaxation's first steps, and DFT finished it. No distortion of lower symmetry was looked for, except any that an order of spins or orbitals brings, so the crystal may be unstable against one.", "The hull is built from a list of measured and predicted phases of these elements, in the same method. Most of those were relaxed by a learned potential and then loosely by DFT, which in a few left the potential's cell as it was.", "The energies of the metals with a U, and of O₂, F₂ and Cl₂, each have a shift that is fitted to measured formation enthalpies.", "A label such as Br1 counts that element's sites, in the structure's order.", "The formation energy is relative to bcc Rb, V's fitted energy and solid Br₂.", "Our list of phases has no other structure of this formula, so none was compared.", "Its gap is called direct or indirect in the zone of the magnetic cell, which is twice as large as the crystal's primitive cell and folds its bands.", "In our tests on five chlorides and bromides, the gap in r²SCAN with a U was up to 1.5 eV too narrow.", "r²SCAN+U+rVV10 can choose the wrong magnetic order, or give one to a crystal that really has none."], "structure": {"cell": {"a": 5.25, "c": 16.813}, "sites": [["Rb", "4e", 0, 0, 0.359], ["V", "2a", 0, 0, 0], ["Br", "4c", 0, 0.5, 0], ["Br", "4e", 0, 0, 0.1584]], "relaxed_in": "r²SCAN+U+rVV10 (U = 1 eV on V)", "before_relaxation": {"source": "a calculated one from the Alexandria database", "space_group": "I4/mmm", "cell": {"a": 5.319, "c": 17.143}, "sites": [["Rb", "4e", 0, 0, 0.3587], ["V", "2a", 0, 0, 0], ["Br", "4c", 0, 0.5, 0], ["Br", "4e", 0, 0, 0.1551]]}}, "values": {"formation_energy_eV_per_atom": -1.653, "energy_above_hull_meV_per_atom": 27, "band_gap_eV": 2.78, "gap_is_direct": true, "least_direct_gap_eV": 2.78, "density_g_per_cm3": 3.88, "volume_Å3_per_atom": 33.1, "magnetic_order": "antiferromagnetic", "kind_of_order_is_decided_in_this_method": true, "net_moment_μB_per_formula_unit": 0.0, "dimensions_of_bonding": 3, "is_polar": false, "nearest_neighbours_Å": {"V–Br": 2.63, "Rb–Br": 3.37}, "neighbours": {"Rb": "9 Br (1 at 3.37, 4 at 3.54 and 4 at 3.72 Å)", "V": "6 Br (4 at 2.63 and 2 at 2.66 Å) [VBr₆ octahedron]", "Br1": "2 V at 2.63 Å (180° apart) and 4 Rb at 3.54 Å", "Br2": "1 V at 2.66 Å and 5 Rb (1 at 3.37 and 4 at 3.72 Å)"}, "lowest_mixture_of_other_formulas": [{"formula": "RbVBr3", "space_group": "P6_3/mmc", "share_of_atoms": 0.714, "formation_energy_eV_per_atom": -1.558, "structure_is_from": "the Materials Project"}, {"formula": "RbBr", "space_group": "Pm-3m", "share_of_atoms": 0.286, "formation_energy_eV_per_atom": -1.985, "structure_is_from": "the Materials Project"}], "energy_above_that_mixture_meV_per_atom": 27}, "notes_on_the_results": {"notes": ["Through its 6 Br, V shares corners with 4 V (V–Br–V 180°). That count leaves out Rb.", "The RbBr in the mixture lies 3 meV per atom below its usual form, which is in space group Fm-3m (COD 9009737).", "The relaxed crystal is itself among the listed phases, one built by analogy.", "Occupations of the d shells' natural orbitals, out of 1 for each spin, with U = 1 eV on V: V, majority 0.99 × 3, 0.17, 0.15 and minority 0.13, 0.11, 0.04 × 3."]}, "run_times": {"relaxation_and_ground_state": ["The learned potential PET-OMat, first guess at the structure, which DFT may not use (7 atoms): 7 s on 4 vCPUs (AMD EPYC).", "r²SCAN+U+rVV10 single point, 6 runs (spin-polarised): from 6 s (7 atoms, 32 k-points, light settings) to 21 s (7 atoms, 147 k-points) on 4 vCPUs (Intel Xeon), summing to 83 s.", "r²SCAN+U+rVV10 single point, 2 runs (14 atoms, spin-polarised): 12 s (32 k-points, light settings) and 19 s (90 k-points) on 16 vCPUs (Intel Xeon).", "r²SCAN+U+rVV10 relaxation (7 atoms, 36 k-points, spin-polarised, 5 steps): 21 s on 4 vCPUs (Intel Xeon).", "r²SCAN+U+rVV10 single point (7 atoms, 32 k-points, light settings): 17 s on 4 vCPUs (Intel Xeon).", "r²SCAN+U+rVV10 single point with band energies, 2 runs (14 atoms, 90 k-points, spin-polarised): 16 s (bands at 18 k-points) and 35 s (bands at 49 k-points) on 16 vCPUs.", "Together these used 30 vCPU-minutes."]}}